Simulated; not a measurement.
{"material": "amorphous In₅₄Sn₃₁Si₁₅ oxide", "family": "amorphous oxide semiconductors", "design": {"base": "In", "second": "Si", "second_percent": 15, "third": "Sn", "third_percent": 31, "fourth": null, "fourth_percent": 0}, "nominal_atomic_percent": {"In": 19.78, "O": 63.37, "Si": 5.49, "Sn": 11.36}, "method": "One cell of this glass, which learned potentials quenched from the melt and DFT then relaxed. One cell's values scatter about the glass's. Springs kept the hot anions from pairing. So fast a quench leaves more disorder than a real glass has, and the composition may really crystallise or unmix. VASP then calculated the cells in r²SCAN+rVV10 at one k-point, without spin. A cell counts as relaxed if no force is over 0.15 eV/Å. A learned potential proposes how the ions follow a strain or a field, and directions in which it slides are pinned. That can leave one cell's modulus a fifth too high. The moduli are Voigt's averages, an upper bound. Neighbours are counted within 1.32 times the cation's usual distance to its three nearest anions, and their means are over the cations. The mean bond length averages each kind of bond's median. The formation energy is from the elements' crystals and molecules, whose runs had their own cutoff and k-meshes, with no correction. The electrons' responses are plain r²SCAN's. ε∞ is from our DFT code, by perturbation theory on a 3×3×3 mesh, with the cells as VASP had relaxed them. The ions' part of κ is VASP's, with Born charges from a finite field at one k-point. The spectrum is VASP's, of independent electrons on a 3×3×3 mesh, with the empty bands raised by HSE06's shift. Tauc's line is fitted where α is 30,000 to 200,000 per cm, and no gap is given where it ends well below the cells' lowest transitions. The index is at 633 nm, from our DFT code's ε∞, with that spectrum's dispersion.", "check_against_measurements": {"summary": "Against measurements on dense films and bulk glasses of oxides and oxynitrides, this method's mean error, and its root-mean-square error in a change, were: density 1% low and 5% (45 cases); Young's modulus 18% low and 21% (29 cases); index 1% high and 3% (34 cases); dielectric constant κ 3% low and 37% (76 cases); Tauc gap 13% low and 23% (31 cases, and 1 with no value). Over amorphous materials of all sorts, they were 1% high and 2% for 50 bond lengths, and 1% high and 13% for 53 coordination numbers. No formation energy or thermal conductivity was compared. Those cases had ε∞ from VASP's finite field at one k-point, so the index and κ with our DFT code's ε∞ haven't been compared with measurements.", "properties": {"density": {"bar": "met", "least_change_taken_as_resolved": "12%"}, "Young's modulus": {"bar": "missed, with an error in a change of 21% (23% among films), against a bar of 11% and 64% for predicting no change", "least_change_taken_as_resolved": "26%"}, "refractive index": {"bar": "missed, with an error in a change of 4.1% among films, against a bar of 3.5% and 19% for predicting no change", "least_change_taken_as_resolved": "7%"}, "dielectric constant κ": {"bar": "missed, with an error in a change of 37% (45% among films), against a bar of 15% and 90% for predicting no change", "least_change_taken_as_resolved": "57%"}, "mean bond length": {"bar": "missed, with an error in a change of 2.7% among films, against a bar of 2% and 22% for predicting no change", "least_change_taken_as_resolved": "4%"}, "mean coordination number": {"bar": "missed, with an error in a change of 13% (15% among films), against a bar of 10% and 69% for predicting no change", "least_change_taken_as_resolved": "17%"}}}, "atoms_in_the_cell": {"In": 20, "O": 64, "Si": 5, "Sn": 12}, "density_g_per_cm3": 6.1, "youngs_modulus_gpa": 105.197, "mean_coordination": 5.405, "mean_bond_length_angstrom": 2.068, "formation_energy_ev_per_atom": -1.946, "static_dielectric_constant": 13.147, "refractive_index": 2.04, "bulk_modulus_gpa": 106.527, "shear_modulus_gpa": 39.388, "electronic_dielectric_constant": 3.982, "hse06_gap_between_levels_at_gamma_ev": 2.588, "failures": [], "structure_from_the_learned_potential": {"cubic_cell_side_angstrom": 11.015, "positions_angstrom": {"In": [[9.226, 7.302, 0.672], [1.36, 1.631, 4.948], [2.172, 1.82, 8.634], [10.812, 7.484, 8.46], [7.126, 3.173, 3.896], [10.126, 2.572, 9.792], [6.819, 9.091, 6.0], [2.511, 3.698, 2.804], [9.868, 1.011, 2.634], [2.103, 4.782, 7.377], [7.62, 9.385, 9.366], [1.832, 8.422, 0.072], [7.59, 1.071, 10.957], [10.224, 10.336, 5.791], [4.692, 7.506, 7.849], [6.484, 6.874, 3.061], [4.056, 8.934, 3.406], [7.828, 6.165, 8.26], [4.736, 10.928, 8.04], [5.313, 3.375, 8.742]], "O": [[6.001, 0.351, 6.284], [3.643, 10.402, 4.905], [9.886, 1.084, 0.435], [9.948, 9.987, 3.63], [7.823, 0.482, 1.993], [3.357, 9.054, 7.609], [1.404, 6.156, 8.793], [0.93, 3.066, 6.708], [2.933, 5.463, 3.769], [4.605, 7.3, 2.224], [5.345, 3.269, 5.39], [6.401, 3.75, 1.954], [3.975, 5.786, 6.811], [3.305, 3.59, 8.629], [0.911, 0.649, 2.936], [6.503, 6.943, 6.749], [8.652, 0.261, 9.212], [0.667, 9.128, 9.339], [3.714, 3.606, 1.213], [5.392, 10.221, 2.194], [8.264, 8.067, 2.438], [9.104, 9.222, 10.931], [0.325, 6.534, 3.664], [6.295, 1.567, 8.647], [5.642, 8.124, 4.561], [6.654, 4.489, 7.664], [7.385, 10.021, 3.99], [0.73, 3.406, 3.868], [1.219, 5.914, 5.859], [9.051, 2.934, 2.857], [2.305, 9.265, 2.33], [10.263, 1.399, 5.057], [1.136, 10.923, 6.176], [0.819, 10.214, 0.687], [6.777, 5.267, 4.316], [9.248, 2.59, 7.859], [3.893, 8.944, 10.882], [6.306, 10.415, 10.578], [9.784, 5.892, 7.285], [0.857, 3.625, 9.723], [2.876, 6.468, 0.109], [8.776, 8.061, 5.001], [5.543, 1.675, 0.6], [8.77, 8.057, 8.341], [0.373, 0.981, 9.102], [6.68, 6.451, 0.977], [5.646, 6.874, 9.529], [0.198, 8.402, 6.343], [3.005, 0.62, 1.389], [2.53, 7.869, 4.693], [7.999, 2.573, 5.704], [3.641, 0.585, 9.642], [0.868, 4.444, 1.47], [8.404, 10.465, 6.655], [5.703, 4.141, 10.642], [9.615, 4.808, 4.843], [3.461, 1.265, 6.966], [8.259, 3.046, 10.624], [6.029, 9.279, 7.96], [0.203, 6.99, 0.082], [8.629, 5.841, 10.163], [5.993, 1.3, 3.69], [9.034, 5.471, 1.802], [3.141, 2.142, 4.112]], "Si": [[6.597, 0.008, 2.918], [1.846, 6.399, 4.417], [5.211, 3.225, 0.929], [8.672, 9.016, 3.648], [1.774, 10.748, 1.918]], "Sn": [[9.955, 3.178, 6.062], [2.252, 9.329, 6.026], [5.7, 5.157, 5.989], [10.263, 6.662, 5.503], [4.564, 1.353, 5.235], [7.614, 4.704, 0.483], [1.294, 5.298, 10.693], [7.731, 1.272, 7.272], [4.8, 7.098, 0.278], [10.395, 4.494, 2.896], [10.501, 10.553, 10.206], [4.501, 10.879, 0.334]]}}, "structure_relaxed_by_dft": {"cubic_cell_side_angstrom": 10.997, "positions_angstrom": {"In": [[9.229, 7.284, 0.667], [1.36, 1.642, 4.968], [2.153, 1.836, 8.621], [10.792, 7.466, 8.453], [7.114, 3.168, 3.887], [10.111, 2.573, 9.786], [6.823, 9.062, 5.996], [2.491, 3.664, 2.781], [9.851, 1.02, 2.619], [2.107, 4.786, 7.357], [7.595, 9.342, 9.358], [1.83, 8.41, 0.068], [7.562, 1.071, 10.923], [10.21, 10.335, 5.782], [4.685, 7.5, 7.837], [6.489, 6.864, 3.049], [4.053, 8.908, 3.41], [7.82, 6.132, 8.249], [4.714, 10.909, 8.028], [5.299, 3.368, 8.715]], "O": [[5.987, 0.355, 6.278], [3.633, 10.381, 4.906], [9.88, 1.088, 0.436], [9.941, 9.977, 3.623], [7.812, 0.484, 1.979], [3.34, 9.045, 7.608], [1.409, 6.151, 8.777], [0.928, 3.069, 6.709], [2.924, 5.439, 3.735], [4.603, 7.283, 2.218], [5.322, 3.271, 5.381], [6.38, 3.753, 1.952], [3.966, 5.783, 6.795], [3.293, 3.603, 8.631], [0.906, 0.656, 2.949], [6.504, 6.929, 6.741], [8.628, 0.241, 9.191], [0.668, 9.115, 9.32], [3.692, 3.609, 1.186], [5.381, 10.199, 2.191], [8.258, 8.064, 2.42], [9.094, 9.196, 10.905], [0.316, 6.523, 3.649], [6.286, 1.561, 8.653], [5.643, 8.104, 4.557], [6.652, 4.466, 7.637], [7.379, 10.007, 3.984], [0.723, 3.405, 3.877], [1.214, 5.904, 5.841], [9.034, 2.935, 2.843], [2.296, 9.242, 2.334], [10.239, 1.405, 5.068], [1.141, 10.911, 6.18], [0.805, 10.193, 0.696], [6.778, 5.262, 4.304], [9.23, 2.587, 7.86], [3.89, 8.926, 10.862], [6.284, 10.386, 10.563], [9.775, 5.856, 7.279], [0.863, 3.611, 9.713], [2.895, 6.443, 0.094], [8.759, 8.042, 4.988], [5.527, 1.675, 0.599], [8.753, 8.031, 8.319], [0.366, 0.978, 9.077], [6.683, 6.451, 0.962], [5.659, 6.871, 9.508], [0.193, 8.392, 6.329], [2.995, 0.621, 1.398], [2.536, 7.847, 4.687], [7.978, 2.569, 5.696], [3.618, 0.592, 9.63], [0.853, 4.429, 1.46], [8.39, 10.447, 6.639], [5.703, 4.141, 10.613], [9.589, 4.809, 4.838], [3.451, 1.29, 6.959], [8.247, 3.039, 10.62], [6.012, 9.264, 7.946], [0.221, 6.97, 0.093], [8.643, 5.814, 10.144], [5.984, 1.297, 3.687], [9.011, 5.467, 1.81], [3.133, 2.13, 4.093]], "Si": [[6.589, 0.007, 2.91], [1.844, 6.381, 4.393], [5.197, 3.23, 0.916], [8.665, 9.003, 3.639], [1.76, 10.728, 1.927]], "Sn": [[9.93, 3.185, 6.067], [2.241, 9.309, 6.02], [5.691, 5.158, 5.97], [10.245, 6.652, 5.501], [4.555, 1.355, 5.227], [7.607, 4.697, 0.486], [1.313, 5.283, 10.676], [7.715, 1.269, 7.264], [4.803, 7.083, 0.274], [10.377, 4.497, 2.898], [10.482, 10.539, 10.186], [4.483, 10.864, 0.332]]}}, "run_times": ["r²SCAN response to a field in our DFT code, 4 runs (101 atoms): 29 to 34 s each on one H100."]}